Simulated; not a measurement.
{"formula": "Zn2VO4(OH)", "space_group": "Pnma", "property": "spin–orbit splittings at the band edges", "method": {"name": "r²SCAN with spin–orbit coupling", "program": "dft", "known_error": "In our tests on 11 semiconductors with no atom heavier than tellurium, r²SCAN's split-off energies were typically 5% under the measured ones (in Carrier and Wei, arXiv:cond-mat/0403409), while its gaps are usually too narrow, and its spin splittings have had only one test against measurement (Sakano et al., arXiv:1205.3005)."}, "notes": ["The bands, and so the gap, were made self-consistent with spin–orbit coupling, with no atom moved.", "The crystal has an inversion, which with time reversal keeps every level twofold, so no band's spins are split.", "The remaining notes are on the crystal's structure and ground state.", "In our tests on thirteen oxides of pentavalent V, the gap in r²SCAN was from 13% narrower than the measured one to 30% wider, and more often wider."], "values": {"r²SCAN_gap_without_the_coupling_eV": 3.01, "r²SCAN_gap_with_the_coupling_eV": 3.01, "valence_top_at": "Γ", "conduction_bottom_at": "Γ", "valence_spin_splitting_meV": 0, "valence_spin_splitting_coefficient_α_eV_Å": 0, "conduction_spin_splitting_meV": 0, "conduction_spin_splitting_coefficient_α_eV_Å": 0}, "structure": {"cell": {"a": 14.601, "b": 6.002, "c": 8.857}, "sites": [["Zn", "4c", 0.0749, 0.25, 0.0872], ["Zn", "4c", 0.2907, 0.25, 0.1538], ["Zn", "8d", 0.1397, 0.5053, 0.3726], ["V", "4c", 0.0753, 0.25, 0.6869], ["V", "4c", 0.3398, 0.25, 0.5177], ["O", "4c", 0.0612, 0.25, 0.3156], ["O", "4c", 0.0998, 0.25, 0.8725], ["O", "4c", 0.2556, 0.25, 0.3721], ["O", "4c", 0.2775, 0.25, 0.9254], ["O", "4c", 0.4411, 0.25, 0.4349], ["O", "4c", 0.4597, 0.25, 0.8442], ["O", "8d", 0.1224, 0.0125, 0.6086], ["O", "8d", 0.1677, 0.5117, 0.1294], ["H", "4c", 0.2136, 0.25, 0.8911], ["H", "4c", 0.4986, 0.25, 0.148]], "relaxed_in": "r²SCAN", "starting_structure": "a calculated one from the Materials Project"}, "ground_state": {"method": "r²SCAN", "program": "dft", "energy_above_hull_meV_per_atom": 0, "magnetic_order": "none"}, "notes_on_the_results": {"notes": ["Without the coupling, neither edge is a threefold level that lies clear of the other bands, so no split-off energy is given."]}, "run_times": {"this_property": ["r²SCAN+SOC single point with band energies (72 atoms, 12 k-points, with a search for the band edges over many further k-points): 64 s on 16 vCPUs (AMD EPYC)."]}}